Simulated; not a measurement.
{"formula": "La2Ru5B4", "space_group": "Fmmm", "property": "Mössbauer parameters", "of": {"nucleus": "99Ru"}, "method": {"name": "r²SCAN", "program": "dft", "known_error": "In our tests its isomer shifts missed 11 measured ones by 0.06 mm/s on average, of a range of 1.9."}, "notes": ["The parameters are for atoms at rest. Velocities are for the γ ray of 89.4 keV. The coupling is eQVzz, for the excited level's tabulated quadrupole moment Q of +231 mb (Stone, IAEA, INDC(NDS)-0833, 2021). A site's number counts its element's sites in the structure's order.", "The isomer shift is against Ru metal, from the density at the nucleus by a straight line that is fitted to the measured shifts of 11 sites. Four of those are complex ions, which we calculated in salts of our own choice. We haven't compared this nucleus's calculated couplings with measured ones.", "Where the asymmetry is near 1, the signs and Vzz's axis say little."], "caution": "Some of these results are doubtful; see the notes after them.", "structure": {"cell": {"a": 5.577, "b": 9.801, "c": 11.568}, "sites": [["La", "8i", 0, 0, 0.3591], ["Ru", "4a", 0, 0, 0], ["Ru", "8e", 0.25, 0.25, 0], ["Ru", "8f", 0.25, 0.25, 0.25], ["B", "16m", 0, 0.1701, 0.1287]], "relaxed_in": "r²SCAN", "starting_structure": "a calculated one from the Alexandria database"}, "values": {"sites": {"Ru1": {"isomer_shift_mm_per_s": -0.17, "quadrupole_coupling_mm_per_s": 0.68, "Vzz_1e21_V_per_m2": 8.78, "asymmetry": 0.98}, "Ru2": {"isomer_shift_mm_per_s": -0.19, "quadrupole_coupling_mm_per_s": 0.67, "Vzz_1e21_V_per_m2": 8.6, "asymmetry": 0.13, "Vzz_axis": "at 89° to its shortest bond (to B)"}, "Ru3": {"isomer_shift_mm_per_s": -0.05, "quadrupole_coupling_mm_per_s": 1.21, "Vzz_1e21_V_per_m2": 15.6, "asymmetry": 0.39, "Vzz_axis": "along b"}}, "mean_isomer_shift_mm_per_s": -0.13}, "ground_state": {"method": "r²SCAN", "program": "dft", "energy_above_hull_meV_per_atom": 44, "magnetic_order": "none"}, "notes_on_the_results": {"notes": ["At Ru1 the asymmetry is so near 1 that the quadrupole coupling and Vzz have no sign.", "By Löwdin's projections, Ru1's d orbitals hold 7.29 electrons, and dxy + dx²−y² − (dxz + dyz)/2 − dz² is +0.35, with z along the axis of Vzz; Ru2's d orbitals hold 7.23 electrons, and dxy + dx²−y² − (dxz + dyz)/2 − dz² is −0.35, with z along the axis of Vzz; Ru3's d orbitals hold 7.29 electrons, and dxy + dx²−y² − (dxz + dyz)/2 − dz² is −0.34, with z along the axis of Vzz. These counts move charge from anions to cations, so they compare only between sites with like neighbours, and to about 0.03 electron. A positive imbalance makes Vzz more positive, but uneven p orbitals, which aren't counted, often outweigh it."]}, "run_times": {"this_property": ["r²SCAN single point with electric field gradients, 2 runs (11 atoms): 6 s (640 k-points) and 16 s (1,372 k-points) on 16 vCPUs (AMD EPYC).", "r²SCAN single point (11 atoms, 640 k-points): 11 s on 16 vCPUs (AMD EPYC).", "Together these used 8.8 vCPU-minutes."]}}